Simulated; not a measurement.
{"formula": "Ti2NbPt", "space_group": "P4_2/mmc", "property": "plasma frequency and Fermi velocity", "method": {"name": "r²SCAN", "program": "The DFT code and BoltzTraP2 26.3.1", "known_error": "In our tests on 28 metals, its plasma frequencies missed the measured ones by 13% in the median and were mostly too high, most of all in the magnets Fe and FeSn, at 1.7 and 2.6 times the measured."}, "notes": ["BoltzTraP2 interpolated the bands from 525 irreducible k-points. The sums over the Fermi surface are at 300 K, without spin–orbit coupling. The plasma frequency is Drude's, unscreened. All electrons are taken to have one mean free path λ, which isn't calculated. Correlations that make electrons heavier are left out.", "These are the figures of the magnetic order that is given, and can change much with that order."], "caution": "The crystal's structure or ground state is in some doubt; see the notes after the results.", "values": {"plasma_frequency_eV": 3.12, "rms_fermi_velocity_1e5_m_per_s": 2.99, "resistivity_times_mean_free_path_1e-16_ohm_m2": 16.4, "lowest_plasma_frequency_eV": 2.62, "highest_plasma_frequency_eV": 3.34, "resistivity_times_mean_free_path_along_best_axis_1e-16_ohm_m2": 14.4, "resistivity_times_mean_free_path_along_worst_axis_1e-16_ohm_m2": 22.5}, "structure": {"cell": {"a": 5.083, "c": 5.074}, "sites": [["Ti", "4j", 0.2483, 0, 0], ["Nb", "2f", 0.5, 0.5, 0.25], ["Pt", "2c", 0, 0.5, 0]], "relaxed_in": "r²SCAN", "starting_structure": "a calculated one from the Open Quantum Materials Database"}, "ground_state": {"method": "r²SCAN", "program": "dft", "energy_above_hull_meV_per_atom": 6, "magnetic_order": "antiferromagnetic"}, "notes_on_the_results": {"notes": ["The plasma frequency is 3.34 eV in the ab plane and 2.62 along c, with a root mean square of 3.12. On their own k-mesh, these sums have 0.68 states per eV and atom at the Fermi level.", "The resistivity times λ is 14.4 × 10⁻¹⁶ Ω m² in the ab plane and 22.5 along c, with a harmonic mean of 16.4.", "The remaining notes are on the crystal's structure and ground state.", "The crystal lies 6 meV per atom above another structure of this formula, one from OQMD in space group Ama2.", "DFT often gives a metal weak moments that the real one lacks, so this one's may not be real."]}, "run_times": {"this_property": ["r²SCAN single point with band energies, 8 runs (16 atoms, 350 k-points, spin-polarised): from 26 s (bands at 42 k-points) to 67 s (bands at 320 k-points) on 16 vCPUs (AMD EPYC), summing to 6.1 min.", "BoltzTraP2, band interpolation and Boltzmann transport, 4 runs (16 atoms, 20 bands): from 5 s (42 irreducible k-points) to 8 s (525 irreducible k-points) on 4 vCPUs (AMD EPYC), summing to 23 s.", "Together these used 99 vCPU-minutes."]}}